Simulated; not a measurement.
{"formula": "CuZnSb", "space_group": "F-43m", "property": "orbital make-up of the electronic states", "method": {"name": "r²SCAN, with Löwdin's projections of the states", "program": "our DFT code", "known_error": "In our tests on 61 crystals, our DFT code and VASP agreed within 0.05 eV on a centre and 1 point on a share nine times in ten, but another choice of orbitals often changes a share by 10 to 60% of itself, and typically moves a centre by 0.1 eV, or by 0.3 for an early metal's d and 0.7 for a metal's p."}, "notes": ["Our DFT code projects the states on free atoms' orbitals, made orthogonal by Löwdin's method, and our own script averages over energy, so counts and shares are approximate.", "A shell's centre is the mean energy of the middle 80% of its filled states, over all its element's atoms, and its marks are the means around their 10% and 90% points. Its count includes its share of the bonds, so a formally empty shell has one too.", "In our tests against measurement (in arXiv:1505.05245 and arXiv:2007.11150), r²SCAN put the d states of Zn and Cd 1.6 to 3.2 eV too high.", "Energies are from the Fermi level, and states are counted down to −12 eV, or −17 for Zn 3d, Sb 5s and Sb 5p. A shell may have gaps between its marks, so its centre is a mean and needn't be a level. Weight in a distant band can pull a mark far out, and the centre too.", "Densities of states are of both spins, and are converged to about 5%, except beside narrow peaks and in dips. Those at the Fermi level are averaged over about 0.1 eV, so beside a steep edge they take in its tail.", "The rest of the states lies in shells that aren't named, such as most elements' outer s, or in no orbital, as between the atoms. Most metals' empty p shells aren't projected on, so their neighbours' counts and shares take in part of that weight.", "These states are calculated without spin–orbit coupling, which would split Sb 5p."], "structure": {"cell": {"a": 6.054}, "sites": [["Cu", "4a", 0, 0, 0], ["Zn", "4c", 0.25, 0.25, 0.25], ["Sb", "4d", 0.75, 0.75, 0.75]], "relaxed_in": "r²SCAN", "starting_structure": "a calculated one from the Alexandria database"}, "values": {"filled_shells": {"Cu 3d": {"electrons_per_atom": 9.8, "centre_eV": -3.85, "lower_mark_eV": -4.8, "upper_mark_eV": -2.8}, "Zn 3d": {"electrons_per_atom": 10.0, "centre_eV": -7.78, "lower_mark_eV": -7.9, "upper_mark_eV": -7.5}, "Sb 5s": {"electrons_per_atom": 1.8, "centre_eV": -9.87, "lower_mark_eV": -11.5, "upper_mark_eV": -3.9}, "Sb 5p": {"electrons_per_atom": 4.1, "centre_eV": -3.65, "lower_mark_eV": -6.9, "upper_mark_eV": -0.9}}, "states_at_the_fermi_level_per_eV_per_atom": 0.25, "mean_states_per_eV_per_atom_in_ranges_from_the_fermi_level": {"−1.5 to 0 eV": 0.32, "−0.3 to 0 eV": 0.26, "0 to 0.3 eV": 0.25, "0 to 1.5 eV": 0.24}, "shares_at_the_fermi_level_percent": {"Sb 5p": 48, "Cu 3d": 14, "Sb 5s": 4, "Zn 3d": 1, "the rest": 34}, "states_at_the_fermi_level_per_eV_per_atom_of_its_element": {"Cu 3d": 0.1, "Zn 3d": 0.005, "Sb 5s": 0.03, "Sb 5p": 0.37}}, "ground_state": {"method": "r²SCAN", "program": "our DFT code", "energy_above_hull_meV_per_atom": 61, "magnetic_order": "none"}, "notes_on_the_results": {"notes": ["Within 1.5 eV of the Fermi level the density of states, per eV and atom and averaged over about 0.1 eV, is highest (0.37) at the lower end of that range. Within 1.5 eV of the Fermi level it is lowest (0.20) at +0.80 eV."]}, "run_times": {"this_property": ["Our DFT code, r²SCAN single point with density of states (3 atoms, 10×10×10 k-mesh, 19×19×19 k-mesh for the density of states): 38 s on 4 vCPUs (Intel Xeon)."]}}